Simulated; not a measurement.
{"formula": "PbSO4", "space_group": "Pnma", "property": "relaxed structure and ground state", "method": {"name": "revPBE", "program": "dft", "in_general": "The crystal is relaxed with density functional theory in a plane-wave PAW code, using revPBE, a GGA functional, with spin. DFT starts from a learned potential's guess (PET-MAD or PET-OMat) where that lies near the starting structure, and from the starting structure too where the guess goes far. A few collinear magnetic orders are tried wherever a moment survives, and the relaxation keeps the starting symmetry unless such an order lowers it. All this is at 0 K, for perfectly ordered crystals, without zero-point energy, spin–orbit coupling, a Hubbard U or long-range dispersion forces.", "caveats": ["Spin–orbit coupling, which is left out, may narrow this gap. In our tests on 186 insulators with lead, pooled over methods from PBE and r²SCAN to hybrids and G₀W₀, it took 0.3 eV off the gap in the median, and up to 1.4."]}, "values": {"volume_Å3_per_atom": 15.42, "density_g_per_cm3": 5.44, "formation_energy_eV_per_atom": -1.28, "band_gap_eV": 4.12, "least_direct_gap_eV": 4.22, "magnetic_order": "none"}, "structure": {"cell": {"a": 8.864, "b": 5.69, "c": 7.338}, "sites": [["Pb", "4c", 0.2201, 0.25, 0.1857], ["S", "4c", 0.0679, 0.25, 0.6732], ["O", "4c", 0.1927, 0.25, 0.5341], ["O", "4c", 0.4152, 0.25, 0.9088], ["O", "8d", 0.0858, 0.0339, 0.7926]], "relaxed_in": "revPBE", "starting_structure": "a measured one from the Crystallography Open Database", "before_relaxation": {"space_group": "Pnma", "cell": {"a": 8.48, "b": 5.398, "c": 6.958}, "sites": [["Pb", "4c", 0.1878, 0.25, 0.1672], ["S", "4c", 0.0638, 0.25, 0.6837], ["O", "4c", 0.1928, 0.25, 0.5474], ["O", "4c", 0.4079, 0.25, 0.9047], ["O", "8d", 0.0809, 0.0253, 0.809]]}}, "measured": ["Measured at an unlisted temperature: a = 8.480 Å, b = 5.398 Å and c = 6.958 Å (Antao, American Mineralogist, 2012; COD 9015524). The relaxed volume is 16.2% larger. In the measured cell, the relaxed fractional coordinates put every atom within 0.31 Å of its measured place."], "notes_on_the_results": {"notes": ["Relaxed PbSO₄: space group Pnma, 24 atoms in the primitive cell, 15.42 Å³ per atom, 5.44 g/cm³", "Neighbours: Pb has 4 O (2 at 2.49, 1 at 2.57 and 1 at 2.67 Å) [PbO₄, all to one side, with angles of 76, 78, 81 and 145°; 4 more O at 3.15 to 3.16 Å]. S has 4 O (1 at 1.48, 1 at 1.51 and 2 at 1.52 Å). O1 has 1 S at 1.51 Å and 1 Pb at 2.57 Å (S–O–Pb 138°). O2 has 1 S at 1.48 Å and 1 Pb at 2.67 Å (S–O–Pb 154°). O3 has 1 S at 1.52 Å and 1 Pb at 2.49 Å (S–O–Pb 115°).", "Formation energy: −1.280 eV per atom, from fcc Pb (space group Fm-3m), orthorhombic S₈ (space group Fddd) and O₂ molecules.", "Magnetism: no moments survive from a start with parallel spins.", "Band gap (revPBE): 4.12 eV, indirect, from a point near k = (0, 0.24, 0) to the zone-boundary point k = (0, 0.5, 0.5). The least direct gap is 4.22 eV, at Γ. Spin–orbit coupling, which is left out, may narrow this gap. In our tests on 186 insulators with lead, pooled over methods from PBE and r²SCAN to hybrids and G₀W₀, it took 0.3 eV off the gap in the median, and up to 1.4. Here k is in the reciprocal axes of the conventional cell."]}, "run_times": {"this_calculation": ["revPBE single point (24 atoms, 36 k-points, spin-polarised): 15 s on 4 vCPUs (AMD EPYC).", "revPBE relaxation (24 atoms, 36 k-points, 23 steps): 4.0 min on 4 vCPUs (Intel Xeon).", "revPBE relaxation (24 atoms, 120 k-points, 2 steps): 8 s on 16 vCPUs (AMD EPYC).", "revPBE single point with band energies (24 atoms, 24 k-points, bands at 54 k-points): 5 s on 16 vCPUs (AMD EPYC).", "revPBE single point with band energies, 2 runs (24 atoms, 24 k-points): 22 s (bands at 29 k-points) and 23 s (bands at 8 k-points) on 4 vCPUs.", "Together these used 24 vCPU-minutes."]}}